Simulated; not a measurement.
{"formula": "CeFe4Sb12", "space_group": "Im-3", "property": "plasma frequency and Fermi velocity", "method": {"name": "r²SCAN", "program": "The DFT code and BoltzTraP2 26.3.1", "known_error": "In our tests on 28 metals, its plasma frequencies missed the measured ones by 13% in the median and were mostly too high, most of all in the magnets Fe and FeSn, at 1.7 and 2.6 times the measured."}, "notes": ["BoltzTraP2 interpolated the bands from 375 irreducible k-points. The sums over the Fermi surface are at 300 K, without spin–orbit coupling, averaged over magnetic domains. The plasma frequency is Drude's, unscreened. All electrons are taken to have one mean free path λ, which isn't calculated. Correlations that make electrons heavier are left out.", "These are the figures of the magnetic order that is given, and can change much with that order.", "Where Ce's 4f states lie at the Fermi level, their correlation can make the real velocity and plasma frequency far lower.", "The remaining notes are on the crystal's structure and ground state.", "r²SCAN leaves the 4f electron of trivalent Ce at the Fermi level, which can make an insulator a metal. A partly filled 4f shell has several states in r²SCAN, and a calculation can end in one that is up to 0.1 eV per atom above the lowest. r²SCAN puts the magnetic metals Cr, Fe and Co too low in energy beside many of their compounds, so one that has been made can seem unstable, most of all where that element is among its competing phases.", "r²SCAN can give a metal moments that are too large, or that the real one lacks, and can choose the wrong order."], "caution": "The crystal's structure or ground state is in some doubt; see the notes after the results.", "values": {"plasma_frequency_eV": 0.93, "rms_fermi_velocity_1e5_m_per_s": 1.9, "resistivity_times_mean_free_path_1e-16_ohm_m2": 116, "spin_polarisation_of_current_percent": 100}, "structure": {"cell": {"a": 9.136}, "sites": [["Ce", "2a", 0, 0, 0], ["Fe", "8c", 0.25, 0.25, 0.25], ["Sb", "24g", 0, 0.1617, 0.3356]], "relaxed_in": "r²SCAN", "starting_structure": "a calculated one from the Materials Project"}, "ground_state": {"method": "r²SCAN", "program": "dft", "energy_above_hull_meV_per_atom": 47, "magnetic_order": "ferrimagnetic"}, "notes_on_the_results": {"notes": ["The mean plasma frequency is 0.93 eV for the spin of the positive moments and 0.00 eV for the spin of the negative moments, which add in squares. In these sums the two spins have 0.20 and 0.00 states per eV and atom. With one relaxation time, the current's spin polarisation is 100%, in favour of the spin of the positive moments.", "The remaining notes are on the crystal's structure and ground state.", "In its magnetic order, a distortion shifts atoms by up to 0.02 Å, which is averaged out in the structure that is given."]}, "run_times": {"this_property": ["r²SCAN single point with band energies, 5 runs (17 atoms, 256 k-points, spin-polarised): from 2.6 min to 8.2 min (both of those: bands at 320 k-points) on 32 vCPUs, summing to 25 min.", "BoltzTraP2, band interpolation and Boltzmann transport, 3 runs (17 atoms): from 4 s (12 bands, 57 irreducible k-points) to 7 s (12 bands, 375 irreducible k-points) on 4 vCPUs, summing to 18 s.", "Together these used 13 vCPU-hours."]}}